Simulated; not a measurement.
{"material": "amorphous Ga₀.₈Al₀.₂O₁.₅ on 4H-SiC", "family": "amorphous insulators on GaN and silicon carbide", "design": {"channel": "4H-SiC", "host": "Ga", "guest": "Al", "share": 0.2, "nitrogen": 0}, "what": "one cell of amorphous Ga₀.₈Al₀.₂O₁.₅", "formula": "Al10Ga40O75", "method": "Quenched from the melt with the learned potential PET-MAD, which also gave the vibrations, and relaxed with its cell in r²SCAN (our DFT code). The gap with vibrations is from one snapshot, so its difference from the gap at rest is noisy. A gap is at Γ. It passes over one filled level for every 20 anions, and up to as many empty ones that are spread over fewer than ten atoms. The optical permittivity is from r²SCAN in VASP.", "check_against_measurements": {"summary": "Barriers for holes were compared with 18 photoemission values from three groups, mostly of simple oxides on GaN. A change of insulator within one group's values was 0.63 eV off, against 1.03 eV for predicting no change, but among the metal oxides alone it was hardly better than predicting no change. Barriers for electrons failed the same check (1.6 eV off, no better than no change), and oxynitrides, the interface's own dipole and the other properties are unchecked.", "properties": {"barrier for holes": {"bar": "missed, with an error in a change of 0.63 eV, where 0.5 was allowed and predicting no change gives 1.03", "least_change_taken_as_resolved": "0.65 eV"}}, "failed": {"barrier for electrons": "an error in a change of 1.63 eV, against a bar of 0.50 and 1.60 for predicting no change"}}, "known_limit": "Against 12 measured cases on GaN and SiC, ten of this method's conduction edges were within about 0.8 eV, as often high as low. MgO's was about 3 eV too low, and that of an oxide of Al and Ti 1.5 eV too high. So a change in the barrier for electrons between insulators was no better than predicting none.", "caveats": ["By our own rule, a cell is partly crystallised if its cations' strongest Bragg peak is over half a perfect crystal's. Glassy ones have 0.15 to 0.4 of it, and some lie between.", "The hybrid's gaps of these glasses can miss those of real films by about 2 eV either way. Silica's is 9.9 eV against a measured 8.9 (Afanas'ev and Stesmans, 2000), and MgO's barriers on GaN are 2.3 eV for holes and 0.1 for electrons, against a measured 1.2 and 2.8 (Supardan and colleagues, 2019)."], "quench_ps": 14.7, "partly_crystallised": false, "density_g_cm3": 4.647, "optical_permittivity_zz": 3.294, "gap_ev": {"r2scan": 2.75, "hse06": 3.915, "dielectric_dependent_pbe0": 5.197, "dielectric_dependent_pbe0_with_vibrations": 4.882}, "cations": {"Al": {"anions_around": 4.4, "median_bond_angstrom": 1.785}, "Ga": {"anions_around": 4.55, "median_bond_angstrom": 1.89}}, "largest_force_left_ev_angstrom": 0.031, "structure_from_learned_potential": {"lattice_angstrom": [[11.525, 0.0, 0.0], [0.0, 11.525, 0.0], [0.0, 0.0, 11.525]], "sites_fractional": [["O", 0.8053, 0.5237, 0.8689], ["O", 0.4211, 0.1894, 0.4306], ["Ga", 0.8008, 0.9568, 0.768], ["O", 0.0235, 0.1384, 0.6809], ["Ga", 0.2584, 0.4361, 0.3842], ["O", 0.8333, 0.2671, 0.6233], ["O", 0.9508, 0.8111, 0.9177], ["Ga", 0.8856, 0.6587, 0.9223], ["Al", 0.3477, 0.8661, 0.3411], ["O", 0.3562, 0.5586, 0.3285], ["O", 0.5566, 0.0092, 0.5028], ["O", 0.2925, 0.0067, 0.3031], ["Ga", 0.8179, 0.1356, 0.9951], ["Al", 0.9674, 0.9768, 0.1461], ["O", 0.8907, 0.629, 0.3101], ["Ga", 0.2631, 0.9662, 0.1334], ["O", 0.3187, 0.1202, 0.1142], ["Ga", 0.7257, 0.862, 0.0302], ["O", 0.8933, 0.8678, 0.6661], ["Al", 0.0296, 0.0805, 0.822], ["O", 0.5001, 0.2565, 0.9481], ["O", 0.3684, 0.0797, 0.8677], ["O", 0.659, 0.4716, 0.6389], ["Ga", 0.6035, 0.858, 0.4749], ["O", 0.2142, 0.5115, 0.1469], ["O", 0.9527, 0.4123, 0.2154], ["Al", 0.5835, 0.8031, 0.7916], ["O", 0.2432, 0.5777, 0.7292], ["O", 0.7101, 0.0527, 0.6746], ["O", 0.6914, 0.0562, 0.298], ["O", 0.8807, 0.0641, 0.8596], ["Ga", 0.6389, 0.5902, 0.0856], ["Ga", 0.8628, 0.783, 0.5283], ["O", 0.509, 0.1434, 0.239], ["O", 0.8318, 0.2926, 0.0412], ["O", 0.0966, 0.2938, 0.0838], ["Al", 0.986, 0.1084, 0.3932], ["Ga", 0.2846, 0.6501, 0.8771], ["O", 0.7406, 0.6995, 0.0197], ["O", 0.0518, 0.4237, 0.6408], ["Ga", 0.9763, 0.2961, 0.6817], ["O", 0.7176, 0.5331, 0.2128], ["Ga", 0.2732, 0.1677, 0.7753], ["Ga", 0.6557, 0.6329, 0.6084], ["O", 0.4925, 0.8178, 0.9296], ["O", 0.4967, 0.9329, 0.7458], ["Ga", 0.3764, 0.2435, 0.5724], ["O", 0.1122, 0.707, 0.2278], ["Ga", 0.3562, 0.4689, 0.6719], ["O", 0.4779, 0.4332, 0.7842], ["Ga", 0.6435, 0.5005, 0.8161], ["O", 0.2582, 0.3011, 0.2861], ["Ga", 0.9784, 0.3661, 0.3736], ["Ga", 0.7356, 0.3701, 0.5477], ["O", 0.1372, 0.7941, 0.6417], ["O", 0.709, 0.8695, 0.8607], ["O", 0.0951, 0.9423, 0.8195], ["O", 0.983, 0.6479, 0.7741], ["O", 0.6947, 0.33, 0.8174], ["O", 0.6678, 0.2276, 0.4897], ["O", 0.3984, 0.6262, 0.5789], ["Ga", 0.1107, 0.6207, 0.0951], ["Ga", 0.284, 0.7261, 0.6355], ["O", 0.9464, 0.115, 0.0867], ["O", 0.9607, 0.302, 0.8447], ["O", 0.5038, 0.6541, 0.1502], ["Ga", 0.4551, 0.636, 0.4264], ["Ga", 0.1225, 0.8634, 0.4956], ["O", 0.6099, 0.6018, 0.4448], ["O", 0.1013, 0.4876, 0.3937], ["O", 0.2889, 0.3117, 0.9693], ["Ga", 0.6113, 0.0493, 0.1593], ["Ga", 0.827, 0.3702, 0.9014], ["O", 0.6825, 0.0638, 0.0188], ["Ga", 0.1328, 0.135, 0.5652], ["Ga", 0.7608, 0.5712, 0.3857], ["Ga", 0.8123, 0.9607, 0.3257], ["O", 0.6087, 0.6512, 0.7687], ["O", 0.0525, 0.2384, 0.4744], ["O", 0.5945, 0.8898, 0.1311], ["O", 0.1441, 0.1693, 0.87], ["Ga", 0.0169, 0.8046, 0.7562], ["O", 0.2838, 0.9071, 0.9792], ["O", 0.3428, 0.4, 0.5203], ["Al", 0.9573, 0.2684, 0.1461], ["Ga", 0.1221, 0.8611, 0.9598], ["O", 0.7558, 0.8437, 0.4184], ["Ga", 0.8727, 0.5406, 0.1762], ["Ga", 0.4441, 0.4194, 0.9713], ["O", 0.3263, 0.7813, 0.7838], ["O", 0.1627, 0.7045, 0.9663], ["O", 0.3726, 0.5702, 0.9759], ["Ga", 0.3503, 0.1604, 0.2818], ["O", 0.1237, 0.4744, 0.8987], ["O", 0.3049, 0.3105, 0.7124], ["O", 0.504, 0.185, 0.6744], ["O", 0.8262, 0.4239, 0.4279], ["O", 0.9668, 0.9865, 0.2961], ["O", 0.2769, 0.1116, 0.6219], ["O", 0.2664, 0.8079, 0.4583], ["O", 0.0953, 0.0158, 0.4707], ["Ga", 0.5741, 0.1377, 0.3928], ["Al", 0.3726, 0.1806, 0.9859], ["Al", 0.3841, 0.9132, 0.8604], ["O", 0.858, 0.0627, 0.4683], ["Ga", 0.2435, 0.3527, 0.1292], ["O", 0.5967, 0.4856, 0.9751], ["O", 0.9576, 0.5894, 0.0519], ["O", 0.833, 0.9057, 0.1416], ["O", 0.6284, 0.7974, 0.6196], ["O", 0.4809, 0.7979, 0.3898], ["O", 0.9514, 0.2202, 0.2933], ["O", 0.8052, 0.6383, 0.5411], ["Ga", 0.115, 0.3212, 0.9269], ["Al", 0.7744, 0.1397, 0.5633], ["O", 0.3488, 0.8325, 0.1877], ["O", 0.1047, 0.934, 0.102], ["Al", 0.5554, 0.0395, 0.6554], ["Ga", 0.5466, 0.2788, 0.7977], ["Ga", 0.045, 0.6413, 0.351], ["Ga", 0.373, 0.5555, 0.1594], ["Ga", 0.4704, 0.7986, 0.0878], ["Ga", 0.0804, 0.5236, 0.7563], ["O", 0.0048, 0.7662, 0.4524], ["O", 0.4124, 0.4017, 0.1324]]}, "structure_after_r2scan": {"lattice_angstrom": [[11.927, 0.166, 0.058], [0.166, 11.255, -0.014], [0.058, -0.014, 11.338]], "sites_fractional": [["O", 0.7977, 0.5183, 0.8566], ["O", 0.4356, 0.2013, 0.4335], ["Ga", 0.8061, 0.9373, 0.7798], ["O", 0.0334, 0.129, 0.6777], ["Ga", 0.2533, 0.4428, 0.387], ["O", 0.8392, 0.2653, 0.6318], ["O", 0.8941, 0.8172, 0.8846], ["Ga", 0.8662, 0.6562, 0.9094], ["Al", 0.3526, 0.8703, 0.3533], ["O", 0.3525, 0.5641, 0.333], ["O", 0.5632, 0.0095, 0.4995], ["O", 0.3035, 0.0165, 0.3166], ["Ga", 0.8208, 0.1326, 0.9944], ["Al", 0.9722, 0.9673, 0.1442], ["O", 0.8848, 0.6332, 0.3061], ["Ga", 0.2683, 0.9742, 0.148], ["O", 0.3268, 0.1251, 0.1198], ["Ga", 0.7241, 0.863, 0.029], ["O", 0.897, 0.867, 0.6559], ["Al", 0.024, 0.0839, 0.8245], ["O", 0.4949, 0.2553, 0.9496], ["O", 0.3641, 0.0815, 0.8643], ["O", 0.6613, 0.4686, 0.6401], ["Ga", 0.6083, 0.8542, 0.4705], ["O", 0.2126, 0.5128, 0.148], ["O", 0.95, 0.4153, 0.2101], ["Al", 0.5812, 0.8047, 0.7927], ["O", 0.2444, 0.5803, 0.7371], ["O", 0.7128, 0.0437, 0.6803], ["O", 0.6978, 0.0626, 0.2939], ["O", 0.878, 0.0675, 0.8524], ["Ga", 0.6338, 0.5888, 0.0926], ["Ga", 0.8648, 0.7811, 0.5205], ["O", 0.5152, 0.151, 0.2402], ["O", 0.8378, 0.2929, 0.0375], ["O", 0.0984, 0.2879, 0.0901], ["Al", 0.9781, 0.1013, 0.3944], ["Ga", 0.289, 0.6623, 0.8769], ["O", 0.7315, 0.6956, 0.0228], ["O", 0.0782, 0.4137, 0.6545], ["Ga", 0.9854, 0.2928, 0.6671], ["O", 0.7191, 0.5303, 0.2151], ["Ga", 0.2663, 0.1699, 0.7731], ["Ga", 0.6604, 0.6326, 0.6097], ["O", 0.4874, 0.814, 0.9299], ["O", 0.495, 0.9326, 0.7421], ["Ga", 0.3802, 0.2448, 0.5765], ["O", 0.0876, 0.7018, 0.1976], ["Ga", 0.3577, 0.4731, 0.6753], ["O", 0.4801, 0.4357, 0.7866], ["Ga", 0.641, 0.496, 0.8174], ["O", 0.26, 0.3029, 0.2918], ["Ga", 0.9785, 0.3676, 0.3695], ["Ga", 0.7424, 0.3667, 0.5493], ["O", 0.1325, 0.7955, 0.6447], ["O", 0.6887, 0.8805, 0.8651], ["O", 0.0801, 0.9353, 0.8368], ["O", 0.9857, 0.6423, 0.7776], ["O", 0.6912, 0.3208, 0.8234], ["O", 0.6764, 0.2254, 0.4969], ["O", 0.397, 0.6268, 0.5845], ["Ga", 0.1015, 0.6006, 0.0664], ["Ga", 0.2813, 0.7353, 0.6316], ["O", 0.9497, 0.1078, 0.0801], ["O", 0.9677, 0.2998, 0.8399], ["O", 0.4999, 0.6521, 0.1567], ["Ga", 0.4579, 0.6314, 0.4304], ["Ga", 0.1162, 0.8596, 0.495], ["O", 0.6103, 0.6012, 0.4452], ["O", 0.0979, 0.4898, 0.3889], ["O", 0.2817, 0.3108, 0.9687], ["Ga", 0.6135, 0.0553, 0.1583], ["Ga", 0.8289, 0.3618, 0.8889], ["O", 0.6904, 0.0639, 0.0206], ["Ga", 0.1359, 0.1349, 0.5559], ["Ga", 0.7606, 0.5698, 0.3827], ["Ga", 0.8104, 0.9533, 0.3122], ["O", 0.6084, 0.6509, 0.7708], ["O", 0.0388, 0.2451, 0.485], ["O", 0.5933, 0.8924, 0.1322], ["O", 0.1429, 0.1633, 0.8706], ["Ga", 0.0107, 0.8018, 0.7583], ["O", 0.2978, 0.9119, 0.9883], ["O", 0.3328, 0.4033, 0.5239], ["Al", 0.9594, 0.2658, 0.1426], ["Ga", 0.1518, 0.8736, 0.9653], ["O", 0.755, 0.8381, 0.41], ["Ga", 0.8679, 0.5468, 0.1679], ["Ga", 0.4473, 0.4237, 0.9726], ["O", 0.3205, 0.795, 0.7812], ["O", 0.1562, 0.7116, 0.9525], ["O", 0.369, 0.5772, 0.9798], ["Ga", 0.3635, 0.1697, 0.2879], ["O", 0.1171, 0.4799, 0.92], ["O", 0.3178, 0.3117, 0.7221], ["O", 0.5076, 0.1822, 0.6738], ["O", 0.8306, 0.4212, 0.4281], ["O", 0.9617, 0.9769, 0.2958], ["O", 0.2752, 0.1183, 0.6144], ["O", 0.2651, 0.8117, 0.4666], ["O", 0.0973, 0.0161, 0.459], ["Ga", 0.5838, 0.1429, 0.3954], ["Al", 0.3709, 0.183, 0.9847], ["Al", 0.3891, 0.9178, 0.8585], ["O", 0.8585, 0.0576, 0.4719], ["Ga", 0.2425, 0.3505, 0.1308], ["O", 0.593, 0.4856, 0.9789], ["O", 0.9448, 0.5919, 0.0371], ["O", 0.8367, 0.9009, 0.1378], ["O", 0.6332, 0.7996, 0.6198], ["O", 0.4796, 0.798, 0.3997], ["O", 0.9587, 0.2164, 0.2912], ["O", 0.804, 0.6363, 0.5389], ["Ga", 0.1129, 0.3179, 0.9316], ["Al", 0.7794, 0.1337, 0.5745], ["O", 0.3514, 0.8342, 0.1975], ["O", 0.1157, 0.9412, 0.1098], ["Al", 0.5655, 0.0353, 0.6552], ["Ga", 0.5475, 0.2747, 0.7985], ["Ga", 0.0379, 0.6412, 0.3324], ["Ga", 0.3662, 0.5592, 0.1613], ["Ga", 0.4717, 0.8016, 0.0924], ["Ga", 0.0912, 0.5241, 0.7664], ["O", 0.0063, 0.762, 0.4465], ["O", 0.408, 0.4012, 0.1326]]}, "run_times": ["r²SCAN and HSE06 on the channel's crystal in our DFT code (8 atoms): 8 s on 16 vCPUs (Intel Xeon).", "melt, quench and vibrations of the glass with PET-MAD, 6 runs (125 atoms): 2,249 to 2,821 s each on 4 vCPUs (AMD EPYC).", "r²SCAN relaxation of the glass in our DFT code, 6 runs (125 atoms): 115 to 425 s each on 16 vCPUs (AMD EPYC, Intel Xeon).", "levels of the glass in our DFT code, once with HSE06 and twice with dielectric-dependent PBE0, 6 runs (125 atoms): 427 to 849 s each on 16 vCPUs (AMD EPYC, Intel Xeon).", "melt and quench of the insulator on the channel with PET-MAD, 10 runs (295 atoms): 1,095 to 3,168 s each on 16 vCPUs (AMD EPYC, Intel Xeon).", "r²SCAN relaxation of the stack in our DFT code, 10 runs (391 atoms): 249 to 512 s each on 16 vCPUs (Intel Xeon)."]}